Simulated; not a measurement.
{"formula": "Sc6VBi2", "space_group": "P-62m", "property": "magnetic ordering temperature, exchange couplings and magnons", "method": {"name": "r²SCAN linear response, with a classical Monte Carlo", "program": "The DFT code and UppASD 6.0.2"}, "notes": ["The spins are turned slightly, with all the electrons free to relax, and the energy is mapped on E = −Σ J e·e over pairs of unit vectors, so a positive J favours parallel spins.", "The Curie–Weiss temperature is much rougher than an ordering temperature, and can have the wrong sign where couplings compete.", "A coupling's neighbours are the number of such pairs that an atom of its first site has, on average.", "An element's sites are numbered as they come in the structure.", "The values leave out spin–orbit coupling.", "The remaining notes are on the crystal's structure and ground state.", "r²SCAN can give a metal moments that are too large, or that the real one lacks, and can choose the wrong order."], "values": {"curie_temperature_K": 404, "mean_field_temperature_K": 584, "curie_weiss_temperature_K": 584, "model_keeps_the_order": true, "magnon_bandwidth_meV": 245, "mean_spins_by_hirshfeld_partitioning_μB": {"V": 2.2}, "chief_couplings": [{"pair": "V–V", "distance_Å": 4.09, "neighbours": 2, "J_meV": 41.0}, {"pair": "V–V", "distance_Å": 7.79, "neighbours": 6, "J_meV": 11.3}, {"pair": "V–V", "distance_Å": 8.18, "neighbours": 2, "J_meV": -10.6}, {"pair": "V–V", "distance_Å": 8.8, "neighbours": 12, "J_meV": 1.9}, {"pair": "V–V", "distance_Å": 11.29, "neighbours": 12, "J_meV": -0.6}]}, "structure": {"cell": {"a": 7.791, "c": 4.088}, "sites": [["Sc", "3f", 0.3969, 0, 0], ["Sc", "3g", 0.7618, 0, 0.5], ["V", "1a", 0, 0, 0], ["Bi", "2d", "1/3", "2/3", 0.5]], "relaxed_in": "r²SCAN", "starting_structure": "a calculated one from the Alexandria database"}, "ground_state": {"method": "r²SCAN", "program": "dft", "energy_above_hull_meV_per_atom": 14, "magnetic_order": "ferrimagnetic"}, "notes_on_the_results": {"notes": ["In this calculation it is a metal. The moments on Sc1 (0.43 μB), Sc2 (0.25 μB) and Bi (0.11 μB) count as induced, and not as spins. Induced moments are by Hirshfeld's partitioning. The spins of V are given the atoms' own moments, by Hirshfeld's partitioning, since the DFT code's figure for the moment that turns with each is much smaller, or of the other sign. The magnons depend on that choice, and are rough.", "All of one atom's couplings add up to: V +151 meV. The model fades them out between 12 and 24 Å, and each sum is of the faded ones, though the chief couplings are given whole.", "In the model this order is stable against every small turn, so no spiral, canting or other order lies lower.", "The magnons are from linear spin-wave theory without anisotropy, and no stiffness is given for the long waves, since it would rest on the net moment, and these spins don't add up to the crystal's. The higher magnons would be broadened by the electrons' spin flips.", "The response is on a k-mesh of 588 points, with a smearing of 0.1 eV.", "A metal's distant couplings converge slowly. In our test on 142 metals of up to 16 atoms, by the force theorem, a k-mesh 1.5 times as fine, with the couplings faded out by 36 Å, changed the mean-field temperature by a median 1%. It changed those stiffnesses and magnon speeds that we would give as values by a median 3%, and one in ten by over 14%, and it reversed the order's stability against small turns in 9 of the metals."]}, "run_times": {"this_property": ["r²SCAN single point (9 atoms, 112 k-points, spin-polarised, light settings): 38 s on 4 vCPUs (AMD EPYC).", "r²SCAN single point with exchange couplings (9 atoms, 588 k-points, spin-polarised): 4.5 min on 16 vCPUs (Intel Xeon).", "UppASD, classical Heisenberg Monte Carlo temperature scan with the model's ground state and spin waves (1 spin and 143 couplings per cell, supercells of some thousands of spins): 2.3 min on 2 vCPUs (AMD EPYC).", "Together these used 79 vCPU-minutes."]}}